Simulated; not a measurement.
{"formula": "Ti2Ni3Zn", "space_group": "P4/mmm", "property": "magnetic ground state among collinear orders", "method": {"name": "r²SCAN", "program": "dft", "known_error": "On metals of V to Ni other than oxides and halides in our tests, it told rightly whether a magnet has a net moment or is an antiferromagnet in 82 of 96, made strong magnets' net moments 14% too large on average, and gave moments to 13 of 22 that have no magnetic order. Its competing phases and elements may have used any of our builds. Put on one zero, their energies agreed within 0.13 meV per atom in nine of ten, but about one magnetic run in fifty ended in another state."}, "notes": ["The moments are spins alone, and a site's is that within a sphere whose radius is about 0.4 of its atom's shortest bond.", "A label such as Ni1 counts that element's sites, in the structure's order.", "Plain r²SCAN's moments in the antiferromagnetic metals that we tested were about right where the measured ones are large, but 1 to 2 μB too high where those are about 2 μB or less. Plain r²SCAN also gives moments, small or large, to many metals that have no magnetic order."], "caution": "Some of these results are doubtful; see the notes after them.", "values": {"magnetic_order": "antiferromagnetic", "kind_of_order_is_decided_in_this_method": false, "net_moment_μB_per_formula_unit": 0.0, "site_moments_μB": {"Ni1": [0.53, -0.53], "Ni2": [0.06, -0.06]}, "list_of_orders": [{"order": "the ground state's order (spins opposed in all of the Ni1–Ni1 pairs at 2.99 Å and none at 8.61 Å)", "energy_meV_per_magnetic_atom": -5.7}, {"order": "spins opposed in all of the Ni1–Ni1 pairs at 2.99 Å and all at 8.61 Å (0.4 μB on Ni)", "energy_meV_per_magnetic_atom": -0.7}, {"order": "parallel spins (0.2 μB on Ni)", "energy_meV_per_magnetic_atom": 0}]}, "structure": {"cell": {"a": 2.989, "c": 8.606}, "sites": [["Ti", "2g", 0, 0, 0.1748], ["Ni", "1c", 0.5, 0.5, 0], ["Ni", "2h", 0.5, 0.5, 0.3367], ["Zn", "1b", 0, 0, 0.5]], "relaxed_in": "r²SCAN", "starting_structure": "a calculated one from the Alexandria database"}, "ground_state": {"method": "r²SCAN", "program": "dft", "energy_above_hull_meV_per_atom": 70}, "notes_on_the_results": {"notes": ["By their coarse meshes of k-points, the list's energies can be several meV off.", "Another structure of this formula, one from Alexandria in space group P-3m1, lies 42 meV per atom below the crystal.", "The magnetic order is undecided, since the lowest states are too close to rank with confidence. The values are for one of them. Spins are opposed in all of the Ni1–Ni1 pairs at 2.99 Å and in none at 4.23 Å. The spins form alternating (110) layers, 2.1 Å apart. Only some starts reach its moments, and DFT often gives such a metal moments that the real one lacks, so this one's may not be real.", "This is the lowest state found from 14 collinear starts. The list's distances and energies, per magnetic atom, are from rougher runs with fewer k-points, on one structure close to the final one. With the two compared states relaxed and with the full k-points, this state lies 2.6 meV per magnetic atom below the state without moments. The atoms that count as magnetic here are 1/3 of the Ni."]}}